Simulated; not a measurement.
{"formula": "BaSr2MgSe4", "space_group": "Cmcm", "property": "relaxed structure and formation energy", "method": {"name": "r²SCAN+rVV10", "program": "dft", "known_error": "On compounds with a large volume per atom in our tests, it missed measured formation enthalpies by 0.06 eV per atom and volumes by 1.7% on average. Its competing phases and elements may have used one too. Put on one zero, their energies agreed within 0.13 meV per atom in nine of ten, but about one magnetic run in fifty ended in another state."}, "notes": ["A learned potential took the relaxation's first steps, and DFT finished it. No distortion of lower symmetry was looked for, except any that an order of spins or orbitals brings, so the crystal may be unstable against one.", "The hull is built from a list of measured and predicted phases of these elements, in the same method. Most of those were relaxed by a learned potential and then loosely by DFT, which in a few left the potential's cell as it was.", "A label such as Se1 counts that element's sites, in the structure's order.", "Our list of phases has no other structure of this formula, so none was compared.", "The gap in r²SCAN+rVV10 is typically 20 to 30% too narrow, by our tests."], "values": {"formation_energy_eV_per_atom": -2.115, "energy_above_hull_meV_per_atom": 49, "cohesive_energy_eV_per_atom": 4.46, "band_gap_eV": 2.37, "gap_is_direct": false, "least_direct_gap_eV": 2.57, "density_g_per_cm3": 4.45, "volume_Å3_per_atom": 30.42, "magnetic_order": "none", "dimensions_of_bonding": 3, "is_polar": false, "nearest_neighbours_Å": {"Mg–Se": 2.52, "Sr–Se": 3.01, "Ba–Se": 3.36}, "neighbours": {"Ba": "8 Se (2 at 3.36, 4 at 3.37 and 2 at 4.15 Å) and 3 Mg (1 at 3.98 and 2 at 4.01 Å) [1 more Se at 4.79 Å]", "Sr": "6 Se at 3.01 to 3.21 Å [SrSe₆ octahedron, angles 83 to 95°]", "Mg": "4 Se (2 at 2.52 and 2 at 2.61 Å) [MgSe₄ tetrahedron, angles 98 to 114°]", "Se1": "4 Sr at 3.01 Å and 2 Ba at 4.15 Å", "Se2": "2 Mg at 2.61 Å (114° apart), 2 Sr at 3.21 Å and 2 Ba at 3.36 Å", "Se3": "1 Mg at 2.52 Å, 3 Sr (1 at 3.04 and 2 at 3.16 Å) and 2 Ba at 3.37 Å"}, "shortest_distances_of_other_pairs_Å": {"Sr–Mg": 3.75}, "lowest_mixture_of_other_formulas": [{"formula": "SrSe", "space_group": "Fm-3m", "share_of_atoms": 0.5, "formation_energy_eV_per_atom": -2.388, "structure_is_from": "the Materials Project"}, {"formula": "Ba2MgSe3", "space_group": "Pnma", "share_of_atoms": 0.375, "formation_energy_eV_per_atom": -2.096, "structure_is_by_analogy": true}, {"formula": "MgSe", "space_group": "Fm-3m", "share_of_atoms": 0.125, "formation_energy_eV_per_atom": -1.473, "structure_is_from": "the Materials Project"}], "energy_above_that_mixture_meV_per_atom": 49}, "structure": {"cell": {"a": 4.376, "b": 14.689, "c": 15.146}, "sites": [["Ba", "4c", 0, 0.1161, 0.25], ["Sr", "8f", 0, 0.3689, 0.0504], ["Mg", "4c", 0, 0.8451, 0.25], ["Se", "4a", 0, 0, 0], ["Se", "4c", 0, 0.4422, 0.25], ["Se", "8f", 0, 0.267, 0.624]], "relaxed_in": "r²SCAN+rVV10", "before_relaxation": {"source": "a calculated one from the Alexandria database", "space_group": "Cmcm", "cell": {"a": 4.418, "b": 14.869, "c": 15.321}, "sites": [["Ba", "4c", 0, 0.1179, 0.25], ["Sr", "8f", 0, 0.3696, 0.05], ["Mg", "4c", 0, 0.8462, 0.25], ["Se", "4a", 0, 0, 0], ["Se", "4c", 0, 0.4431, 0.25], ["Se", "8f", 0, 0.266, 0.6241]]}}, "notes_on_the_results": {"notes": ["Through its 8 Se, Ba shares faces with 2 Ba, edges with 10 Sr and 3 Mg, and corners with 2 Ba, 4 Sr and 2 Mg. Through its 6 Se, Sr shares edges with 5 Ba, 5 Sr and 2 Mg, and corners with 2 Ba, 3 Sr (Sr–Se–Sr 141 to 180°) and 1 Mg. Through its 4 Se, Mg shares edges with 3 Ba and 4 Sr, and corners with 2 Ba, 2 Sr and 2 Mg (Mg–Se–Mg 114°).", "The formation energy is relative to bcc Ba, fcc Sr (ferromagnetic in r²SCAN+rVV10, unlike the real metal; the moments lower that metal by about 8 meV per Sr atom), hcp Mg and trigonal Se.", "No moments survive from a start with parallel spins.", "The band gap is indirect, from Γ to the zone-boundary point k = (0, 1, 0). The least direct gap lies at the zone-boundary point k = (0, 1, 0). Here k is in the reciprocal axes of the conventional cell."]}, "run_times": {"relaxation_and_ground_state": ["The learned potential PET-MAD, first guess at the structure, which DFT may not use (16 atoms): 11 s on 4 vCPUs (AMD EPYC).", "r²SCAN+rVV10 single point (16 atoms, 24 k-points, spin-polarised): 28 s on 4 vCPUs (AMD EPYC).", "r²SCAN+rVV10 single point (16 atoms, 80 k-points): 9 s on 16 vCPUs (AMD EPYC).", "r²SCAN+rVV10 relaxation (16 atoms, 24 k-points, 5 steps): 14 s on 16 vCPUs (AMD EPYC).", "r²SCAN+rVV10 single point with band energies (16 atoms, 24 k-points, bands at 60 k-points): 18 s on 16 vCPUs (AMD EPYC).", "r²SCAN+rVV10 single point with band energies (16 atoms, 24 k-points, bands at 10 k-points): 20 s on 4 vCPUs (AMD EPYC).", "Together these used 15 vCPU-minutes."]}}